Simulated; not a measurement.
{"material": "Ga0.75Sc0.25N with Al on 33.3% of the cation sites, stress-free", "series": ["Ga0.75Sc0.25N with n Al on cation sites, in a cell of 48 formula units, stress-free: the number n changes"], "method": "Plane-wave PAW DFT in our DFT code, with static nuclei, in a neutral periodic cell of 48 formula units, Ga20Al16Sc12N48. Structures were searched with the learned potential PET-MAD, which also proposed the steps, and relaxed on r²SCAN+rVV10's forces at the k-point (¼, ¼, ¼). Values in r²SCAN, PBEsol and LDA are each relaxed again in that functional, on its own lattice, and HSE06's are single points on the r²SCAN+rVV10 structures. Energies, gaps and charges are taken on four k-points that include Γ, after a search for lower electronic states, which also tries spin in the main method, and in the others if the gap is narrow. A gap is between the last filled and the first empty level there, a defect's included. The smooth cutoff is centred at 570 eV, or 510 eV in HSE06. The cell's size and c/a are free, and it keeps its hexagonal shape. The cations are in one fixed quasi-random arrangement. Coordinations are Hoppe's effective ones, with their weighted bond lengths. The dopants' and vacancies' sites aren't searched again in the reversed state, so it can differ in energy. Uniform reversal is a climbing elastic band on which the columns of atoms along c are held in step. The atoms are otherwise free. A barrier is its top over the starting state. That top wasn't tested for a second unstable direction, so a lower way may lie beside it. The polarisation is half the charge that a reversal moves along c, by Berry phases. Those phases, and the images' and the reversed state's energies, are at (¼, ¼, ¼). The steepest slope is the field along c at which the band's own path would run downhill throughout. Nothing is relaxed in a field, so it only estimates the intrinsic coercive field. Real films switch by nuclei and moving walls, at lower fields. The free path holds no atoms, and its barrier depends on the cell's size. It was searched with PET-MAD, on which its way between the saddles rests. The other methods have only the saddle that is highest in the main one.", "known_errors": ["The checks against measurements give mean differences, for r²SCAN+rVV10 unless another method is named. Our marks were set beforehand. A value's is in brackets, and changes between compositions or stresses have to be within 50% of their size, with 80% going the right way.", "The polarisation, against the remanent one of AlScN, AlBN, AlYN, AlGdN, GaScN and ZnMgO films: 7% off on 15 values (mark 10%); the changes are 37% off; 6 of 6 go the right way. This met our marks.", "The steepest slope of a uniform reversal's energy against its polarisation, in stress-free cells, against alloy films' coercive fields: 4.0 times as large on 9 values (mark 50%). This missed our marks. In clamped AlScN it's 6 times. Films switch by nuclei and moving walls.", "That slope's relative changes, against those of coercive fields: the changes are 39% off; 12 of 14 go the right way. This met our marks.", "Barriers have no measured values. Other dopants weren't checked, nor the effects of vacancies.", "VASP's r²SCAN+rVV10 differs by 1% on 6 barriers (of 228 meV per formula unit on average).", "In undoped crystals, on 24 barriers (of 409 meV per formula unit on average), the differences from the RPA are 3% for r²SCAN+rVV10, 4% for r²SCAN, 8% for PBEsol, 4% for LDA and 2% for HSE06.", "The free path is searched twice, the second time harder, and the lower sound one is kept. ", "Our DFT code warns that the Berry phases' mesh is coarse, but 2×2×4 k-points changed 7 polarisations by 0.2% at most.", "Another quasi-random arrangement of the dopants changed 12 uniform barriers by 4% on average, and 19 meV per formula unit at most."], "starting_state": {"r²SCAN+rVV10": {"a_A": 3.246, "c_A": 5.109, "c_over_a": 1.574, "mean_u": 0.3867, "least_and_most_buckling_of_a_column_A": [0.42, 0.66], "volume_per_cation_site_A3": 23.31, "by_element": {"Ga": {"coordination": 4.0, "bond_A": 1.955, "bader_charge_e": 1.64}, "Al": {"coordination": 4.0, "bond_A": 1.903, "bader_charge_e": 2.5}, "Sc": {"coordination": 4.0, "bond_A": 2.074, "bader_charge_e": 1.89}, "N": {"coordination": 3.9, "bond_A": 1.956, "bader_charge_e": -1.99}}}, "gap_eV": {"r²SCAN+rVV10": 3.49, "HSE06": 4.29}}, "uniform_reversal": {"by the layered hexagonal structure": {"motion": "Each buckled layer flattens, and buckles the other way.", "barrier_meV_per_formula_unit": {"r²SCAN+rVV10": 209.2, "r²SCAN": 220.4, "PBEsol": 180.9, "LDA": 179.5, "HSE06": 213.4}, "polarisation_uC_per_cm2": {"r²SCAN+rVV10": 119.8, "r²SCAN": 119.9, "PBEsol": 119.7, "LDA": 121.5}, "steepest_slope_as_a_field_there_and_back_MV_per_cm": {"r²SCAN+rVV10": [23.4, 22.9], "r²SCAN": [24.5, 23.9], "PBEsol": [20.4, 20.1], "LDA": [20.5, 20.1]}, "reversed_state's_energy_meV_per_formula_unit": {"r²SCAN+rVV10": 2.5, "r²SCAN": 2.4, "PBEsol": 2.1, "LDA": 2.3}, "r²SCAN+rVV10": {"anions'_mean_travel_against_the_cations_A": 1.161, "effective_charge_of_an_anion_over_that_travel_e": -3.0, "images": {"charge_switched_uC_per_cm2": [0.0, 7.0, 16.7, 30.3, 49.5, 79.1, 120.1, 161.5, 190.4, 209.4, 223.0, 232.8, 239.7], "energy_meV_per_formula_unit": [0.0, 10.4, 40.2, 86.0, 139.8, 189.7, 209.0, 188.8, 139.6, 86.9, 41.8, 12.6, 2.5], "largest_force_left_eV_per_A": 0.03}}, "top": {"r²SCAN+rVV10": {"a_A": 3.406, "c_A": 4.418, "c_over_a": 1.297, "mean_u": 0.5005, "least_and_most_buckling_of_a_column_A": [-0.01, 0.0], "volume_per_cation_site_A3": 22.2, "by_element": {"Ga": {"coordination": 4.2, "bond_A": 1.999, "bader_charge_e": 1.68}, "Al": {"coordination": 4.3, "bond_A": 1.96, "bader_charge_e": 2.51}, "Sc": {"coordination": 4.8, "bond_A": 2.116, "bader_charge_e": 1.89}, "N": {"coordination": 4.3, "bond_A": 2.01, "bader_charge_e": -2.01}}}, "gap_eV": {"r²SCAN+rVV10": 2.5, "HSE06": 3.27}}}}, "lowest_free_path_found": {"search": "PET-MAD relaxed 10 paths, towards 1 reversed state. The one that was kept, by its r²SCAN+rVV10 top, began as the route by the layered hexagonal structure, taken by single columns. It has 19 high summits in PET-MAD, of which r²SCAN+rVV10 refined 1.", "barrier_meV_per_formula_unit": {"r²SCAN+rVV10": 85.8, "r²SCAN": 82.8, "PBEsol": 80.7, "LDA": 84.3, "HSE06": 81.3}, "r²SCAN+rVV10": {"barrier_eV_per_cell": 4.12, "barrier_over_the_lowest_uniform_one": 0.41, "columns_at_the_top": {"under a fifth of the way": 7, "on their way": 1, "over four fifths of the way": 16}}, "top": {"r²SCAN+rVV10": {"a_A": 3.268, "c_A": 5.108, "c_over_a": 1.563, "mean_u": 0.5445, "least_and_most_buckling_of_a_column_A": [-0.66, 0.63], "volume_per_cation_site_A3": 23.62, "by_element": {"Ga": {"coordination": 3.9, "bond_A": 1.948, "bader_charge_e": 1.65}, "Al": {"coordination": 3.9, "bond_A": 1.9, "bader_charge_e": 2.5}, "Sc": {"coordination": 4.0, "bond_A": 2.079, "bader_charge_e": 1.9}, "N": {"coordination": 3.8, "bond_A": 1.953, "bader_charge_e": -1.99}}}, "gap_eV": {"r²SCAN+rVV10": 3.02, "HSE06": 3.8}}}, "changes": {"from": "GaN with Sc on 25% of the cation sites, stress-free", "the barrier to uniform reversal by the layered hexagonal structure, in meV per formula unit": {"r²SCAN+rVV10": -59.0, "r²SCAN": -58.4, "PBEsol": -67.4, "LDA": -72.6, "HSE06": -62.7, "methods_agree_on_the_sign": "yes"}, "the barrier on the lowest free path found, in meV per formula unit": {"r²SCAN+rVV10": -9.6, "r²SCAN": -7.9, "PBEsol": -8.0, "LDA": -10.1, "HSE06": -6.8, "methods_agree_on_the_sign": "yes"}, "the polarisation that reverses by the layered hexagonal structure, in μC/cm²": {"r²SCAN+rVV10": -1.6, "r²SCAN": -1.2, "PBEsol": -1.8, "LDA": -2.2, "methods_agree_on_the_sign": "yes"}}, "r²SCAN+rVV10_structure_at_the_top_by_the_layered_hexagonal_structure": {"cell_A": [[10.219, 0.0, 0.0], [0.0, 11.8, 0.0], [0.0, 0.0, 8.836]], "fractional_positions": {"Ga": "0.9947 0.0068 0.9729; 0.9976 0.1653 0.2236; 0.1634 0.4142 0.2202; 0.9937 0.0021 0.4713; 0.9936 0.1694 0.7198; 0.9966 0.4983 0.9691; 0.1603 0.9196 0.2221; 0.9960 0.4988 0.4735; 0.1606 0.7506 0.4720; 0.1594 0.9173 0.7212; 0.3287 0.1703 0.2230; 0.5015 0.4120 0.2228; 0.3318 0.4965 0.9672; 0.5056 0.7463 0.9708; 0.5067 0.7519 0.4722; 0.5064 0.9158 0.7203; 0.6714 0.1606 0.2248; 0.8356 0.7482 0.9733; 0.6720 0.4993 0.4742; 0.8354 0.9139 0.7167", "Al": "0.1581 0.2531 0.9671; 0.1575 0.2507 0.4755; 0.1555 0.4174 0.7206; 0.0003 0.6685 0.2292; 0.9942 0.6648 0.7147; 0.5070 0.2464 0.4740; 0.5046 0.9195 0.2241; 0.8355 0.2514 0.9641; 0.6719 0.9992 0.4709; 0.8314 0.2476 0.4787; 0.6726 0.1650 0.7185; 0.8363 0.4181 0.7219; 0.6715 0.5026 0.9670; 0.8377 0.9155 0.2290; 0.8370 0.7518 0.4710; 0.6773 0.6695 0.7192", "Sc": "0.1559 0.7516 0.9706; 0.3301 0.0001 0.9735; 0.5051 0.2511 0.9769; 0.3332 0.9992 0.4696; 0.3286 0.1727 0.7197; 0.5085 0.4182 0.7203; 0.3340 0.6678 0.2212; 0.3288 0.4907 0.4698; 0.3344 0.6692 0.7195; 0.6741 0.9964 0.9716; 0.8356 0.4137 0.2217; 0.6706 0.6694 0.2239", "N": "0.9958 0.0021 0.2238; 0.1610 0.2497 0.2221; 0.9964 0.1686 0.4736; 0.1516 0.4088 0.4777; 0.9953 0.0031 0.7207; 0.1513 0.2575 0.7213; 0.9961 0.1730 0.9702; 0.1624 0.4150 0.9640; 0.0086 0.5083 0.2225; 0.1561 0.7538 0.2213; 0.9967 0.6649 0.4738; 0.1548 0.9144 0.4713; 0.9964 0.5023 0.7206; 0.1520 0.7515 0.7217; 0.9884 0.6594 0.9706; 0.1534 0.9247 0.9723; 0.3363 0.0011 0.2235; 0.5033 0.2441 0.2317; 0.3299 0.1808 0.4732; 0.5131 0.4090 0.4731; 0.3340 0.9928 0.7209; 0.5132 0.2433 0.7184; 0.3199 0.1770 0.9704; 0.5056 0.4257 0.9695; 0.3326 0.4878 0.2209; 0.5022 0.7616 0.2247; 0.3330 0.6716 0.4714; 0.5131 0.9166 0.4650; 0.3212 0.4923 0.7167; 0.5172 0.7521 0.7189; 0.3380 0.6636 0.9702; 0.5019 0.9079 0.9799; 0.6707 0.9963 0.2283; 0.8323 0.2414 0.2264; 0.6699 0.1627 0.4793; 0.8326 0.4118 0.4787; 0.6721 0.0010 0.7148; 0.8293 0.2537 0.7168; 0.6818 0.1698 0.9636; 0.8317 0.4125 0.9653; 0.6603 0.4960 0.2116; 0.8466 0.7551 0.2355; 0.6742 0.6654 0.4778; 0.8309 0.9153 0.4646; 0.6834 0.5091 0.7303; 0.8370 0.7504 0.7096; 0.6726 0.6656 0.9659; 0.8438 0.9087 0.9817"}}, "run_times": ["one route's r²SCAN+rVV10 relaxations and elastic bands in our DFT code, with starts and steps from PET-MAD (96 atoms): 585 s on 8 vCPUs (AMD EPYC).", "a search for paths with PET-MAD, and its r²SCAN+rVV10 saddles in our DFT code (96 atoms): 3,732 s on 16 vCPUs (Intel Xeon).", "a search for paths with PET-MAD, and its r²SCAN+rVV10 saddles in our DFT code (96 atoms): 12,702 s on 8 vCPUs (Intel Xeon).", "r²SCAN+rVV10 single points in our DFT code, with a search for lower electronic states and Bader charges (96 atoms): 802 s on 8 vCPUs (Intel Xeon).", "the phases, bands and saddle relaxed again in r²SCAN, in our DFT code, with steps from PET-MAD (96 atoms): 1,121 s on 8 vCPUs (Intel Xeon).", "r²SCAN single points in our DFT code, with a search for lower electronic states (96 atoms): 564 s on 8 vCPUs (Intel Xeon).", "the phases, bands and saddle relaxed again in PBEsol, in our DFT code, with steps from PET-MAD (96 atoms): 579 s on 8 vCPUs (Intel Xeon).", "PBEsol single points in our DFT code, with a search for lower electronic states (96 atoms): 103 s on 8 vCPUs (Intel Xeon).", "the phases, bands and saddle relaxed again in LDA, in our DFT code, with steps from PET-MAD (96 atoms): 372 s on 8 vCPUs (Intel Xeon).", "LDA single points in our DFT code, with a search for lower electronic states (96 atoms): 146 s on 8 vCPUs (Intel Xeon).", "HSE06 single points in our DFT code, with a search for lower electronic states (96 atoms): 1,974 s on 16 vCPUs (Intel Xeon).", "r²SCAN+rVV10 single points in our DFT code, with a search for lower electronic states and Berry phases (96 atoms): 680 s on 16 vCPUs (Intel Xeon).", "r²SCAN single points in our DFT code, with a search for lower electronic states and Berry phases (96 atoms): 478 s on 8 vCPUs (Intel Xeon).", "PBEsol single points in our DFT code, with a search for lower electronic states and Berry phases (96 atoms): 408 s on 8 vCPUs (Intel Xeon).", "LDA single points in our DFT code, with a search for lower electronic states and Berry phases (96 atoms): 332 s on 8 vCPUs (Intel Xeon)."]}